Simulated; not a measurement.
{"material": "amorphous SiO₂/largely crystalline HfO₂ with an oxide layer of 50% Lu and 50% Tl", "family": "dipole layers between amorphous silica and largely crystalline hafnia", "design": {"dopant": "Tl", "codopant": "Lu", "share": 50}, "added_cations_1e14_per_cm2": {"Lu": 3.63, "Tl": 3.63}, "method": "Learned potentials made this structure. NEP89 quenched the two films, and PET-MAD relaxed them, and then, with every mass set to 25 u, melted the middle of the stack at 5000 K, held it at 3200 K for 4.5 ps, cooled it to 1400 K in 9 ps and then to 100 K, and relaxed it. r²SCAN at 500 eV (PAW, Γ point, dipole correction) then relaxed it for up to 12 steps, towards 0.12 eV/Å. Atoms tagged 0 stayed where the potentials put them, and those tagged 2 moved as one body. The undoped stacks' and crystalline oxides' values were calculated beforehand in the DFT code, with the same PAW files. A threshold shift is the vacuum step of a blank, which is the same stack with a layer of HfO₂, less this stack's.", "check_against_measurements": "This method missed its check: for six elements, differences between mean shifts were 0.32 V off, where 0.25 was allowed and predicting no change gives 0.44. That supports a large change's direction, and not its size. The other quantities are unchecked. No measured shift was compared for Lu. No measured shift was compared for Tl.", "limits": "There is no silicon channel, gate metal or fixed charge, and the layer was put at the interface by hand. The potentials have no explicit long-range electrostatics. PET-MAD's energies favour large dipoles more than r²SCAN's do, so it probably exaggerates differences between layers. The slab's free faces can set its gap. The melt's height is fixed by an assumed volume for each oxide, which the added thickness mostly repeats.", "note": "This is one small glass. Its step scatters from glass to glass by 0.6 to 1.2 V, depending on the layer, so only the mean of many is a prediction. A state's shares are as the DFT code divides it among the atoms, and another division would give other shares.", "zero_of_the_shifts": "The blank only adds HfO₂ to HfO₂, which should shift nothing, yet its vacuum step lies 0.26 ± 0.05 V from that of the stack with no layer, for an unknown cause. So the zero of these shifts is unsure by about that much, and those from the blank were mostly more negative than the measured ones.", "threshold_shift_of_all_cells_V": {"mean": -0.734, "standard_error": 0.084, "cells": 125, "mean_from_the_stack_with_no_layer": -0.454}, "r2SCAN": {"vacuum_step_hafnia_less_silica_eV": -0.149, "slab_gap_eV": 3.518, "highest_filled_state_shares": {"O": 0.95, "Si": 0.0, "Hf": 0.04, "Lu": 0.0, "Tl": 0.0}, "lowest_empty_state_shares": {"O": 0.36, "Si": 0.01, "Hf": 0.06, "Lu": 0.04, "Tl": 0.52}, "threshold_shift_V": -1.44, "largest_force_left_eV_per_angstrom": 0.278, "dopants": {"Lu": {"effective_coordination_number": 5.22, "oxygen_bond_angstrom": 2.184, "share_of_its_oxygens_on_Si": 0.5, "share_of_its_oxygens_on_Hf": 0.5}, "Tl": {"effective_coordination_number": 3.87, "oxygen_bond_angstrom": 2.73, "share_of_its_oxygens_on_Si": 0.65, "share_of_its_oxygens_on_Hf": 0.47}}, "Si_O_Si_bridges": 42, "oxygens_on_one_Si": 12, "O_O_bonds": 0}, "structure_from_the_learned_potentials": {"cell_angstrom": [10.5, 10.5, 29.0], "elements": "O Si O O Si O O O O O O O Si Si O O Si Si O O Si O O O O O O Si Si O Si Si O Si Si Si O Si O O O Si Si O O O O O Si Si O O Si Si O O O O O O Si O O O O Si O O O O Si O O O O Hf O O Hf O O O O O O O Hf O O O O O O Hf O O O O Hf O O O Hf Hf O O Hf Hf O O O O O O O O Hf O Hf O Hf Hf O Hf O Hf O Hf O Hf Hf O Hf O O Hf O Hf Hf O O Hf O Hf Lu O Tl O Tl O Tl O Lu Lu Lu O O Tl O O", "tags": "1110101000100111000001001001111110110001010111110001001000010100101100101222221122111122212121221122121111222111111212221222212121112121222112111111111111111111", "positions_angstrom": [[2.968, 3.733, 10.373], [1.312, 6.996, 11.308], [9.431, 2.188, 11.804], [10.174, 3.996, 5.223], [5.98, 0.826, 13.822], [6.128, 1.006, 5.701], [3.797, 8.466, 12.962], [4.032, 7.667, 8.324], [0.287, 7.834, 7.539], [8.171, 8.088, 7.889], [5.34, 1.995, 14.756], [9.475, 1.37, 5.614], [5.433, 10.312, 6.595], [4.257, 3.6, 9.333], [9.767, 8.643, 9.882], [9.063, 10.147, 11.871], [9.619, 8.668, 8.289], [2.504, 10.096, 6.857], [2.319, 4.42, 5.602], [2.261, 8.677, 6.055], [0.765, 8.012, 5.995], [6.924, 7.091, 9.932], [1.303, 0.606, 6.484], [10.314, 9.224, 5.384], [8.435, 7.626, 11.991], [5.412, 8.695, 6.278], [7.575, 3.194, 5.525], [3.868, 5.903, 16.292], [4.628, 9.43, 12.008], [5.31, 4.711, 9.983], [6.908, 7.557, 11.465], [8.3, 1.08, 11.66], [10.142, 3.873, 9.725], [4.936, 7.294, 7.02], [5.836, 4.834, 11.526], [2.823, 4.389, 11.863], [6.409, 2.52, 7.827], [6.594, 1.3, 8.889], [6.242, 6.45, 7.467], [4.97, 2.112, 9.549], [8.523, 5.543, 8.447], [9.6, 8.674, 11.498], [10.264, 0.127, 6.268], [7.612, 1.096, 10.097], [1.698, 3.657, 12.684], [0.574, 8.289, 12.113], [6.186, 8.955, 11.746], [4.786, 0.337, 12.797], [9.132, 2.937, 5.932], [0.816, 5.0, 5.855], [6.099, 10.469, 8.078], [2.049, 7.681, 10.029], [6.217, 2.586, 6.202], [9.75, 4.507, 8.321], [2.566, 6.076, 11.977], [9.269, 3.171, 7.536], [0.504, 5.069, 7.453], [4.152, 6.164, 6.144], [0.719, 6.55, 5.291], [3.989, 9.414, 10.506], [3.755, 4.588, 6.374], [1.011, 5.889, 18.126], [2.544, 9.824, 8.449], [3.454, 4.271, 7.938], [0.113, 5.991, 11.153], [7.463, 6.754, 8.46], [4.439, 4.461, 12.444], [7.17, 1.315, 12.796], [3.888, 0.28, 6.454], [4.923, 3.544, 5.876], [3.174, 8.615, 9.348], [9.679, 10.195, 7.731], [6.584, 7.722, 19.995], [2.731, 2.424, 21.757], [0.005, 2.415, 21.952], [4.135, 7.665, 22.247], [2.763, 0.667, 23.708], [8.015, 0.667, 23.708], [10.43, 4.167, 18.568], [1.051, 9.211, 17.949], [10.499, 5.912, 21.956], [8.009, 4.166, 23.722], [6.639, 1.699, 17.651], [4.048, 2.107, 17.912], [9.125, 0.615, 20.026], [1.324, 4.151, 19.99], [9.382, 4.162, 22.247], [2.759, 4.164, 23.717], [0.324, 0.66, 23.766], [3.785, 4.224, 20.029], [2.722, 5.91, 21.76], [6.621, 10.251, 14.841], [7.972, 5.91, 21.762], [7.605, 5.788, 19.636], [7.982, 2.426, 21.761], [0.006, 9.41, 21.948], [2.735, 6.284, 15.201], [6.587, 0.606, 19.953], [1.473, 2.415, 23.339], [8.012, 7.663, 23.712], [3.886, 9.418, 18.205], [5.57, 7.67, 23.777], [5.578, 2.966, 16.472], [10.407, 7.594, 18.549], [3.892, 0.706, 20.136], [6.322, 6.224, 18.028], [4.135, 4.166, 22.246], [6.724, 2.418, 23.344], [5.251, 9.414, 21.955], [3.638, 6.455, 17.817], [1.458, 0.714, 19.66], [8.947, 5.869, 18.021], [1.354, 7.658, 19.949], [1.207, 2.662, 17.933], [9.466, 0.347, 16.097], [0.32, 7.663, 23.772], [5.144, 7.754, 18.569], [5.575, 0.666, 23.769], [9.387, 7.661, 22.244], [5.568, 4.166, 23.776], [7.78, 9.398, 19.71], [4.141, 0.668, 22.243], [2.76, 7.663, 23.714], [6.719, 5.915, 23.347], [5.256, 2.419, 21.954], [7.731, 2.382, 19.565], [5.248, 5.918, 21.961], [2.393, 9.446, 19.618], [2.729, 9.413, 21.759], [2.537, 5.843, 19.646], [7.898, 9.629, 16.286], [6.666, 4.032, 19.516], [1.472, 9.41, 23.339], [8.337, 7.875, 15.659], [7.981, 9.413, 21.76], [2.636, 2.496, 19.502], [0.318, 4.162, 23.773], [9.392, 0.662, 22.242], [6.722, 9.415, 23.341], [9.122, 4.216, 20.136], [9.138, 7.634, 20.12], [1.468, 5.91, 23.343], [3.88, 7.577, 20.123], [5.141, 0.539, 18.548], [7.357, 6.1, 16.276], [5.229, 6.567, 15.564], [2.25, 2.801, 15.069], [5.945, 6.409, 12.163], [1.013, 1.729, 10.19], [7.096, 4.055, 15.918], [1.094, 9.09, 15.317], [4.068, 4.3, 16.309], [4.108, 6.594, 13.625], [10.367, 0.725, 18.198], [9.454, 4.29, 11.599], [6.427, 9.362, 17.887], [9.125, 2.598, 18.103], [9.126, 2.628, 15.259], [8.992, 9.204, 18.101], [7.311, 4.294, 11.725]]}, "structure_after_r2SCAN": {"cell_angstrom": [10.5, 10.5, 29.0], "elements": "O Si O O Si O O O O O O O Si Si O O Si Si O O Si O O O O O O Si Si O Si Si O Si Si Si O Si O O O Si Si O O O O O Si Si O O Si Si O O O O O O Si O O O O Si O O O O Si O O O O Hf O O Hf O O O O O O O Hf O O O O O O Hf O O O O Hf O O O Hf Hf O O Hf Hf O O O O O O O O Hf O Hf O Hf Hf O Hf O Hf O Hf O Hf Hf O Hf O O Hf O Hf Hf O O Hf O Hf Lu O Tl O Tl O Tl O Lu Lu Lu O O Tl O O", "tags": "1110101000100111000001001001111110110001010111110001001000010100101100101222221122111122212121221122121111222111111212221222212121112121222112111111111111111111", "positions_angstrom": [[2.964, 3.634, 10.305], [1.267, 6.984, 11.205], [9.465, 2.099, 11.74], [10.174, 3.996, 5.223], [5.985, 0.711, 13.737], [6.128, 1.006, 5.701], [3.712, 8.492, 12.922], [4.032, 7.667, 8.324], [0.287, 7.834, 7.539], [8.171, 8.088, 7.889], [5.414, 1.77, 14.793], [9.475, 1.37, 5.614], [5.433, 10.312, 6.595], [4.27, 3.545, 9.306], [9.762, 8.638, 9.876], [9.027, 10.079, 11.87], [9.619, 8.668, 8.289], [2.504, 10.096, 6.857], [2.319, 4.42, 5.602], [2.261, 8.677, 6.055], [0.765, 8.012, 5.995], [6.892, 7.093, 9.909], [1.303, 0.606, 6.484], [10.314, 9.224, 5.384], [8.414, 7.562, 11.972], [5.412, 8.695, 6.278], [7.575, 3.194, 5.525], [3.831, 5.42, 15.912], [4.601, 9.419, 11.973], [5.334, 4.636, 9.956], [6.889, 7.491, 11.454], [8.307, 1.027, 11.622], [10.174, 3.838, 9.702], [4.936, 7.294, 7.02], [5.843, 4.707, 11.511], [2.718, 4.347, 11.747], [6.409, 2.52, 7.827], [6.594, 1.3, 8.889], [6.242, 6.45, 7.467], [4.992, 2.056, 9.533], [8.523, 5.543, 8.447], [9.572, 8.618, 11.487], [10.264, 0.127, 6.268], [7.63, 1.054, 10.066], [1.409, 3.715, 12.37], [0.557, 8.236, 12.09], [6.136, 8.86, 11.77], [4.775, 0.366, 12.661], [9.132, 2.937, 5.932], [0.816, 5.0, 5.855], [6.099, 10.469, 8.078], [2.019, 7.709, 9.972], [6.217, 2.586, 6.202], [9.75, 4.507, 8.321], [2.52, 6.04, 11.824], [9.269, 3.171, 7.536], [0.504, 5.069, 7.453], [4.152, 6.164, 6.144], [0.719, 6.55, 5.291], [4.004, 9.4, 10.464], [3.755, 4.588, 6.374], [0.973, 5.323, 17.651], [2.544, 9.824, 8.449], [3.454, 4.271, 7.938], [0.041, 6.037, 10.981], [7.463, 6.754, 8.46], [4.347, 4.404, 12.356], [7.195, 1.267, 12.766], [3.888, 0.28, 6.454], [4.923, 3.544, 5.876], [3.174, 8.616, 9.328], [9.679, 10.195, 7.731], [6.553, 7.143, 19.504], [2.666, 1.857, 21.268], [-0.06, 1.849, 21.463], [4.07, 7.099, 21.758], [2.698, 0.1, 23.219], [7.949, 0.101, 23.219], [10.425, 3.6, 18.092], [1.066, 8.645, 17.486], [10.434, 5.346, 21.467], [7.944, 3.6, 23.234], [6.725, 1.084, 17.233], [4.082, 1.622, 17.524], [9.09, 0.044, 19.539], [1.263, 3.58, 19.528], [9.316, 3.596, 21.758], [2.694, 3.598, 23.228], [0.259, 0.094, 23.278], [3.751, 3.683, 19.55], [2.657, 5.343, 21.271], [6.546, 9.919, 14.526], [7.907, 5.343, 21.273], [7.58, 5.236, 19.113], [7.916, 1.859, 21.272], [-0.06, 8.844, 21.459], [2.707, 5.859, 14.844], [6.543, 0.017, 19.5], [1.407, 1.848, 22.85], [7.946, 7.097, 23.224], [3.875, 8.885, 17.692], [5.505, 7.103, 23.288], [5.834, 2.794, 16.544], [10.393, 7.051, 18.078], [3.87, 0.122, 19.643], [6.26, 5.631, 17.562], [4.07, 3.6, 21.758], [6.658, 1.852, 22.855], [5.186, 8.848, 21.466], [3.564, 5.955, 17.428], [1.45, 0.155, 19.181], [8.91, 5.405, 17.536], [1.305, 7.094, 19.482], [1.259, 2.131, 17.434], [9.495, -0.112, 15.631], [0.255, 7.097, 23.283], [5.118, 7.216, 18.084], [5.51, 0.1, 23.28], [9.322, 7.095, 21.755], [5.502, 3.6, 23.287], [7.747, 8.827, 19.223], [4.075, 0.102, 21.754], [2.694, 7.096, 23.225], [6.654, 5.349, 22.858], [5.191, 1.852, 21.465], [7.753, 1.754, 19.078], [5.183, 5.351, 21.472], [2.394, 8.879, 19.131], [2.664, 8.847, 21.27], [2.486, 5.298, 19.18], [7.908, 9.216, 15.833], [6.65, 3.387, 18.624], [1.406, 8.844, 22.85], [8.29, 7.485, 15.109], [7.916, 8.847, 21.271], [2.621, 1.928, 19.05], [0.252, 3.595, 23.284], [9.326, 0.096, 21.753], [6.656, 8.848, 22.852], [9.011, 3.66, 19.623], [9.084, 7.056, 19.623], [1.402, 5.344, 22.854], [3.839, 7.066, 19.643], [5.139, -0.014, 18.054], [7.379, 5.713, 15.819], [5.183, 6.222, 15.291], [2.699, 1.965, 15.107], [5.943, 6.304, 12.108], [0.985, 1.649, 10.122], [7.3, 3.664, 15.601], [1.318, 8.684, 14.882], [4.128, 3.85, 15.998], [4.089, 6.547, 13.408], [10.375, 0.131, 17.722], [9.662, 4.213, 11.647], [6.429, 8.794, 17.419], [9.179, 2.003, 17.66], [9.352, 2.204, 14.863], [8.998, 8.676, 17.621], [7.316, 4.183, 11.759]]}, "run_times": ["melt and quench of 2 cells with the learned potential PET-MAD, 64 runs (160 atoms): 1,968 to 5,215 s each on 4 vCPUs (AMD EPYC, Intel Xeon).", "r²SCAN relaxation, 125 runs (160 atoms): 128 to 1,288 s each on 16 vCPUs (AMD EPYC, Intel Xeon).", "HSE06 single point, 4 runs (160 atoms): 514 to 918 s each on 16 vCPUs (AMD EPYC, Intel Xeon)."]}